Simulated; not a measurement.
{"material": "amorphous Ca₂Sc₂O₅ on 4H-SiC", "family": "amorphous insulators on GaN and silicon carbide", "design": {"channel": "4H-SiC", "host": "Ca", "guest": "Sc", "share": 0.5, "nitrogen": 0}, "what": "one cell of amorphous Ca₂Sc₂O₅", "formula": "Ca24Sc24O60", "method": "Quenched from the melt with the learned potential PET-MAD, which also gave the vibrations, and relaxed with its cell in r²SCAN (our DFT code). The gap with vibrations is from one snapshot, so its difference from the gap at rest is noisy. A gap is at Γ. It passes over one filled level for every 20 anions, and up to as many empty ones that are spread over fewer than ten atoms. Our DFT code is version 0.2.0, and VASP is version 6.6.1, in our patched build r10. PET-MAD gives forces in two ways, as the gradient of its energy and by a quicker direct prediction, which needn't agree with it. This cell was quenched with the gradient, and the glasses in the method's own check against measurements with the direct forces. The optical permittivity is from r²SCAN in VASP.", "check_against_measurements": {"summary": "Barriers for holes were compared with 18 photoemission values from three groups, mostly of simple oxides on GaN. A change of insulator within one group's values was 0.63 eV off, against 1.03 eV for predicting no change, but among the metal oxides alone it was hardly better than predicting no change. Barriers for electrons failed the same check (1.6 eV off, no better than no change), and oxynitrides, the interface's own dipole and the other properties are unchecked.", "properties": {"barrier for holes": {"bar": "missed, with an error in a change of 0.63 eV, where 0.5 was allowed and predicting no change gives 1.03", "least_change_taken_as_resolved": "0.65 eV"}}, "failed": {"barrier for electrons": "an error in a change of 1.63 eV, against a bar of 0.50 and 1.60 for predicting no change"}}, "known_limit": "Against 12 measured cases on GaN and SiC, ten of this method's conduction edges were within about 0.8 eV, as often high as low. MgO's was about 3 eV too low, and that of an oxide of Al and Ti 1.5 eV too high. So a change in the barrier for electrons between insulators was no better than predicting none.", "caveats": ["By our own rule, a cell is partly crystallised if its cations' strongest Bragg peak is over half a perfect crystal's. Glassy ones have 0.15 to 0.4 of it, and some lie between.", "The hybrid's gaps of these glasses can miss those of real films by about 2 eV either way. Silica's is 9.9 eV against a measured 8.9 (Afanas'ev and Stesmans, 2000), and MgO's barriers on GaN are 2.3 eV for holes and 0.1 for electrons, against a measured 1.2 and 2.8 (Supardan and colleagues, 2019)."], "quench_ps": 14.1, "partly_crystallised": false, "density_g_cm3": 3.232, "optical_permittivity_zz": 3.643, "gap_ev": {"r2scan": 4.001, "hse06": 5.001, "dielectric_dependent_pbe0": 5.954, "dielectric_dependent_pbe0_with_vibrations": 5.746}, "cations": {"Ca": {"anions_around": 5.875, "median_bond_angstrom": 2.353}, "Sc": {"anions_around": 5.25, "median_bond_angstrom": 2.073}}, "largest_force_left_ev_angstrom": 0.046, "structure_from_learned_potential": {"lattice_angstrom": [[11.584, 0.0, 0.0], [0.0, 11.584, 0.0], [0.0, 0.0, 11.584]], "sites_fractional": [["Ca", 0.5394, 0.4287, 0.3197], ["O", 0.48, 0.2768, 0.2235], ["O", 0.9034, 0.5229, 0.3547], ["Ca", 0.2015, 0.095, 0.7532], ["Sc", 0.6437, 0.2923, 0.5762], ["O", 0.7895, 0.3575, 0.2337], ["O", 0.4284, 0.2758, 0.9762], ["Sc", 0.7605, 0.5311, 0.2625], ["O", 0.5599, 0.9566, 0.652], ["O", 0.8432, 0.9879, 0.5076], ["O", 0.2898, 0.8464, 0.063], ["O", 0.8826, 0.7174, 0.5642], ["O", 0.2935, 0.8241, 0.3262], ["O", 0.8147, 0.3084, 0.523], ["Sc", 0.3871, 0.1816, 0.1154], ["Ca", 0.1618, 0.5467, 0.6675], ["Sc", 0.958, 0.4115, 0.2162], ["O", 0.7078, 0.7939, 0.0606], ["Ca", 0.3498, 0.6337, 0.8728], ["Ca", 0.0298, 0.6292, 0.4508], ["O", 0.0029, 0.4783, 0.5806], ["Ca", 0.1257, 0.8261, 0.9574], ["Ca", 0.2788, 0.2904, 0.5595], ["Sc", 0.8013, 0.4673, 0.9808], ["Sc", 0.701, 0.8387, 0.8923], ["Sc", 0.8917, 0.697, 0.7522], ["O", 0.9859, 0.3856, 0.0375], ["Sc", 0.1549, 0.8292, 0.6984], ["O", 0.0873, 0.9531, 0.8228], ["O", 0.6496, 0.5535, 0.9528], ["O", 0.1485, 0.2424, 0.8729], ["O", 0.2779, 0.2296, 0.3736], ["Ca", 0.6485, 0.9263, 0.1886], ["Ca", 0.8092, 0.2068, 0.0953], ["O", 0.3829, 0.0945, 0.5344], ["Sc", 0.3956, 0.9129, 0.9326], ["O", 0.6554, 0.5608, 0.4117], ["O", 0.4086, 0.5732, 0.3312], ["O", 0.4645, 0.7352, 0.4968], ["Sc", 0.6392, 0.5664, 0.7808], ["Ca", 0.5384, 0.417, 0.0514], ["O", 0.0824, 0.2343, 0.6157], ["Ca", 0.2541, 0.4391, 0.3416], ["Ca", 0.0628, 0.5449, 0.9398], ["Sc", 0.8308, 0.8341, 0.4385], ["Sc", 0.1277, 0.1876, 0.2901], ["O", 0.3508, 0.2506, 0.7262], ["Ca", 0.3021, 0.6553, 0.1637], ["O", 0.389, 0.0428, 0.8245], ["O", 0.6549, 0.4547, 0.6499], ["Sc", 0.2981, 0.3257, 0.8647], ["Ca", 0.4796, 0.522, 0.5613], ["Ca", 0.7344, 0.0362, 0.673], ["O", 0.0761, 0.3616, 0.3332], ["Ca", 0.8047, 0.5194, 0.5388], ["O", 0.6188, 0.1439, 0.463], ["O", 0.1842, 0.721, 0.5626], ["O", 0.4983, 0.7831, 0.1946], ["O", 0.1753, 0.6227, 0.3213], ["O", 0.1395, 0.9745, 0.5914], ["O", 0.9891, 0.9277, 0.0677], ["O", 0.6146, 0.1923, 0.7136], ["O", 0.7886, 0.0529, 0.2157], ["O", 0.9343, 0.159, 0.9468], ["O", 0.2185, 0.213, 0.1275], ["O", 0.7026, 0.3199, 0.9791], ["O", 0.1027, 0.6759, 0.074], ["O", 0.0687, 0.6946, 0.7827], ["O", 0.4591, 0.0225, 0.0686], ["Sc", 0.0701, 0.2297, 0.0291], ["Sc", 0.2982, 0.6823, 0.4371], ["O", 0.4776, 0.5963, 0.7388], ["Sc", 0.456, 0.1848, 0.3906], ["Sc", 0.5668, 0.6793, 0.0595], ["Sc", 0.4642, 0.1029, 0.6828], ["O", 0.2282, 0.4832, 0.8448], ["O", 0.9862, 0.1899, 0.1808], ["Sc", 0.9586, 0.0054, 0.2147], ["Sc", 0.5519, 0.6895, 0.3458], ["O", 0.8783, 0.8155, 0.8786], ["O", 0.5211, 0.7954, 0.9108], ["O", 0.2974, 0.8129, 0.7994], ["O", 0.9339, 0.8303, 0.2977], ["O", 0.8716, 0.5382, 0.8381], ["O", 0.4199, 0.5783, 0.0383], ["O", 0.7288, 0.007, 0.8786], ["Ca", 0.5957, 0.1675, 0.9047], ["Ca", 0.5458, 0.9486, 0.4636], ["O", 0.127, 0.0091, 0.281], ["O", 0.6066, 0.5661, 0.1894], ["Sc", 0.9969, 0.0689, 0.5666], ["O", 0.858, 0.5584, 0.1193], ["Ca", 0.4867, 0.7874, 0.6948], ["O", 0.6709, 0.8268, 0.3669], ["Ca", 0.2533, 0.9896, 0.4325], ["Ca", 0.8954, 0.7502, 0.0876], ["Sc", 0.9265, 0.9995, 0.8815], ["Ca", 0.9666, 0.264, 0.7768], ["O", 0.2834, 0.4908, 0.5268], ["O", 0.4421, 0.028, 0.3094], ["O", 0.9916, 0.1595, 0.4178], ["O", 0.9158, 0.0872, 0.7207], ["Ca", 0.7947, 0.1608, 0.3812], ["Sc", 0.991, 0.3288, 0.4931], ["O", 0.4938, 0.3382, 0.4862], ["Sc", 0.3816, 0.9096, 0.1992], ["Ca", 0.1185, 0.805, 0.2369], ["O", 0.7048, 0.7221, 0.7508]]}, "structure_after_r2scan": {"lattice_angstrom": [[11.632, 0.065, -0.105], [0.065, 11.368, 0.088], [-0.105, 0.088, 11.661]], "sites_fractional": [["Ca", 0.5363, 0.4298, 0.3206], ["O", 0.482, 0.2778, 0.2222], ["O", 0.9062, 0.4976, 0.3702], ["Ca", 0.1972, 0.0975, 0.7483], ["Sc", 0.642, 0.2949, 0.5758], ["O", 0.7898, 0.3438, 0.2336], ["O", 0.4303, 0.2789, 0.9739], ["Sc", 0.7654, 0.5179, 0.2715], ["O", 0.5578, 0.9572, 0.6544], ["O", 0.8409, 0.9914, 0.5044], ["O", 0.2888, 0.8499, 0.063], ["O", 0.8793, 0.7153, 0.57], ["O", 0.297, 0.8243, 0.3245], ["O", 0.8129, 0.3067, 0.5266], ["Sc", 0.3905, 0.1832, 0.113], ["Ca", 0.1632, 0.5496, 0.6655], ["Sc", 0.9576, 0.3949, 0.2077], ["O", 0.7082, 0.8007, 0.0645], ["Ca", 0.3537, 0.634, 0.8772], ["Ca", 0.0255, 0.6345, 0.4468], ["O", 0.0055, 0.4735, 0.5871], ["Ca", 0.1205, 0.8314, 0.9627], ["Ca", 0.2711, 0.291, 0.5523], ["Sc", 0.8064, 0.4637, 0.9844], ["Sc", 0.7005, 0.8423, 0.8949], ["Sc", 0.8887, 0.6984, 0.7554], ["O", 0.9834, 0.3848, 0.0294], ["Sc", 0.1521, 0.8298, 0.7009], ["O", 0.0832, 0.9555, 0.8205], ["O", 0.6556, 0.5566, 0.9597], ["O", 0.1467, 0.2479, 0.8656], ["O", 0.2818, 0.2321, 0.3676], ["Ca", 0.6421, 0.9325, 0.193], ["Ca", 0.8125, 0.1942, 0.0874], ["O", 0.3807, 0.09, 0.5299], ["Sc", 0.3936, 0.915, 0.9329], ["O", 0.6591, 0.5551, 0.4151], ["O", 0.4086, 0.5751, 0.33], ["O", 0.4656, 0.7328, 0.4998], ["Sc", 0.6435, 0.5646, 0.7871], ["Ca", 0.5445, 0.4161, 0.0546], ["O", 0.0808, 0.2337, 0.6046], ["Ca", 0.2551, 0.4421, 0.3382], ["Ca", 0.0672, 0.5438, 0.934], ["Sc", 0.8274, 0.8334, 0.4441], ["Sc", 0.1336, 0.1884, 0.2837], ["O", 0.3458, 0.2545, 0.7185], ["Ca", 0.3065, 0.6575, 0.1637], ["O", 0.3865, 0.0468, 0.8227], ["O", 0.6559, 0.4558, 0.6541], ["Sc", 0.2995, 0.3256, 0.8599], ["Ca", 0.4792, 0.5217, 0.5682], ["Ca", 0.7281, 0.0439, 0.6613], ["O", 0.0829, 0.3617, 0.3237], ["Ca", 0.8047, 0.5194, 0.5484], ["O", 0.6183, 0.1412, 0.47], ["O", 0.1839, 0.7265, 0.561], ["O", 0.4985, 0.7826, 0.1958], ["O", 0.1734, 0.6254, 0.3235], ["O", 0.1343, 0.9774, 0.5926], ["O", 0.9987, 0.9162, 0.0952], ["O", 0.6078, 0.1962, 0.7128], ["O", 0.7905, 0.0497, 0.2191], ["O", 0.9364, 0.1564, 0.9403], ["O", 0.2201, 0.2069, 0.1217], ["O", 0.7044, 0.3181, 0.9786], ["O", 0.1081, 0.6698, 0.0701], ["O", 0.0652, 0.6943, 0.7809], ["O", 0.4612, 0.0229, 0.0666], ["Sc", 0.0707, 0.2264, 0.0201], ["Sc", 0.2981, 0.6795, 0.4389], ["O", 0.4805, 0.5928, 0.7464], ["Sc", 0.4559, 0.1833, 0.3903], ["Sc", 0.571, 0.6811, 0.0641], ["Sc", 0.46, 0.1054, 0.6802], ["O", 0.2321, 0.4869, 0.8428], ["O", 0.9891, 0.1952, 0.1743], ["Sc", 0.9595, 0.0028, 0.2328], ["Sc", 0.5547, 0.688, 0.3477], ["O", 0.879, 0.818, 0.8844], ["O", 0.5216, 0.7979, 0.9132], ["O", 0.2965, 0.8139, 0.8003], ["O", 0.9409, 0.8199, 0.3174], ["O", 0.867, 0.5368, 0.8373], ["O", 0.4251, 0.5788, 0.0434], ["O", 0.729, 0.0124, 0.8714], ["Ca", 0.5938, 0.1692, 0.9009], ["Ca", 0.5407, 0.9428, 0.4672], ["O", 0.1285, 0.0092, 0.2911], ["O", 0.6133, 0.5656, 0.1957], ["Sc", 0.9933, 0.0762, 0.559], ["O", 0.8613, 0.5508, 0.1303], ["Ca", 0.4874, 0.7871, 0.7007], ["O", 0.6686, 0.8273, 0.3698], ["Ca", 0.2487, 0.9787, 0.4404], ["Ca", 0.8938, 0.7481, 0.0914], ["Sc", 0.9195, 0.0056, 0.8624], ["Ca", 0.9683, 0.2777, 0.7588], ["O", 0.2833, 0.496, 0.524], ["O", 0.4547, 0.0279, 0.3042], ["O", 0.9837, 0.164, 0.4057], ["O", 0.9099, 0.0958, 0.7113], ["Ca", 0.786, 0.1663, 0.3775], ["Sc", 0.9833, 0.3391, 0.4771], ["O", 0.4919, 0.3389, 0.4856], ["Sc", 0.3816, 0.9113, 0.1994], ["Ca", 0.1195, 0.804, 0.2342], ["O", 0.7033, 0.7254, 0.7552]]}, "run_times": ["r²SCAN and HSE06 on the channel's crystal in our DFT code (8 atoms): 8 s on 16 vCPUs (Intel Xeon).", "melt and quench of the insulator on the channel with PET-MAD, 10 runs (279 atoms): 762 to 2,380 s each on 16 vCPUs (AMD EPYC, Intel Xeon).", "r²SCAN relaxation of the stack in our DFT code, 10 runs (375 atoms): 216 to 611 s each on 16 vCPUs (AMD EPYC, Intel Xeon).", "melt, quench and vibrations of the glass with PET-MAD, on its energy's gradient, 6 runs (108 atoms): 1,648 to 3,803 s each on 4 vCPUs (AMD EPYC, Intel Xeon).", "r²SCAN relaxation of the glass in our DFT code, 6 runs (108 atoms): 116 to 347 s each on 16 vCPUs (AMD EPYC, Intel Xeon).", "levels of the glass in our DFT code, once with HSE06 and twice with dielectric-dependent PBE0, 6 runs (108 atoms): 269 to 684 s each on 16 vCPUs (AMD EPYC, Intel Xeon)."]}